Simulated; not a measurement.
{"material": "amorphous BeHfO₃ on GaN", "family": "amorphous insulators on GaN and silicon carbide", "design": {"channel": "GaN", "host": "Be", "guest": "Hf", "share": 0.5, "nitrogen": 0}, "what": "one periodic stack of amorphous BeHfO₃ and GaN(0001), with two interfaces", "formula": "Be24Ga120Hf24H18N120O81", "method": "Quenched from the melt with the learned potential PET-MAD, and partly relaxed in r²SCAN with the channel's inner planes held. The barriers use this stack's line-up, HSE06 edges for the channel, and dielectric-dependent PBE0 edges for the vibrating glass. The channel is two mirrored halves, whose backs are capped with hydrogen and face each other across a gap.", "check_against_measurements": {"summary": "Barriers for holes were compared with 18 photoemission values from three groups, mostly of simple oxides on GaN. A change of insulator within one group's values was 0.63 eV off, against 1.03 eV for predicting no change, but among the metal oxides alone it was hardly better than predicting no change. Barriers for electrons failed the same check (1.6 eV off, no better than no change), and oxynitrides, the interface's own dipole and the other properties are unchecked.", "properties": {"barrier for holes": {"bar": "missed, with an error in a change of 0.63 eV, where 0.5 was allowed and predicting no change gives 1.03", "least_change_taken_as_resolved": "0.65 eV"}}, "failed": {"barrier for electrons": "an error in a change of 1.63 eV, against a bar of 0.50 and 1.60 for predicting no change"}}, "known_limit": "Against 12 measured cases on GaN and SiC, ten of this method's conduction edges were within about 0.8 eV, as often high as low. MgO's was about 3 eV too low, and that of an oxide of Al and Ti 1.5 eV too high. So a change in the barrier for electrons between insulators was no better than predicting none.", "caveats": ["By our own rule, a cell is partly crystallised if its cations' strongest Bragg peak is over half a perfect crystal's. Glassy ones have 0.15 to 0.4 of it, and some lie between.", "The hybrid's gaps of these glasses can miss those of real films by about 2 eV either way. Silica's is 9.9 eV against a measured 8.9 (Afanas'ev and Stesmans, 2000), and MgO's barriers on GaN are 2.3 eV for holes and 0.1 for electrons, against a measured 1.2 and 2.8 (Supardan and colleagues, 2019)."], "against_photoemission": "This very pair wasn't compared. In the check's HfO₂ on GaN, the barrier for holes is 0.31 eV above the median of 2 series of measurements (whose values span 1.3 eV). This design may miss by another amount.", "quench_ps": 13.8, "partly_crystallised": false, "strongest_bragg_peak_of_the_cations": 0.172, "barriers_ev": {"electrons": 2.189, "holes": 1.201}, "r2scan_gap_at_one_k_point_ev": 2.273, "largest_force_left_ev_angstrom": 0.035, "structure_from_learned_potential": {"lattice_angstrom": [[9.567, 5.524, 0.0], [-9.567, 5.524, 0.0], [0.0, 0.0, 45.336]], "sites_fractional": [["Ga", 0.0006, 0.4962, 0.617], ["Ga", 0.157, 0.8208, 0.6211], ["Ga", 0.0038, 0.9975, 0.6174], ["Ga", 0.1609, 0.3296, 0.6187], ["Ga", 0.3266, 0.6602, 0.6195], ["Ga", 0.3309, 0.1683, 0.6191], ["Ga", 0.4974, 0.4967, 0.6175], ["Ga", 0.6585, 0.8282, 0.6171], ["Ga", 0.499, 0.007, 0.6201], ["Ga", 0.6705, 0.3375, 0.6198], ["Ga", 0.8283, 0.6692, 0.6184], ["Ga", 0.8281, 0.1654, 0.6165], ["N", 0.1661, 0.6634, 0.604], ["N", 0.324, 0.9948, 0.6069], ["N", 0.1666, 0.1677, 0.604], ["N", 0.3296, 0.4953, 0.6043], ["N", 0.4924, 0.8352, 0.6057], ["N", 0.5009, 0.331, 0.6052], ["N", 0.6629, 0.6629, 0.6032], ["N", 0.8315, 0.9957, 0.6054], ["N", 0.6641, 0.1694, 0.6037], ["N", 0.8355, 0.5045, 0.605], ["N", 0.9976, 0.8296, 0.6045], ["N", 0.9961, 0.3293, 0.6031], ["Ga", 0.1672, 0.6668, 0.5615], ["Ga", 0.3317, 0.9987, 0.5628], ["Ga", 0.1672, 0.1675, 0.5613], ["Ga", 0.3327, 0.4995, 0.5616], ["Ga", 0.4981, 0.8337, 0.5622], ["Ga", 0.5005, 0.3328, 0.5618], ["Ga", 0.6665, 0.6659, 0.5609], ["Ga", 0.8333, 0.9993, 0.5616], ["Ga", 0.6659, 0.1671, 0.5613], ["Ga", 0.8335, 0.5006, 0.5618], ["Ga", 0.0002, 0.8324, 0.5616], ["Ga", 0.0, 0.3331, 0.5608], ["N", 0.0, 0.5, 0.5475], ["N", 0.1667, 0.8333, 0.5475], ["N", 0.0, 0.0, 0.5475], ["N", 0.1667, 0.3333, 0.5475], ["N", 0.3333, 0.6667, 0.5475], ["N", 0.3333, 0.1667, 0.5475], ["N", 0.5, 0.5, 0.5475], ["N", 0.6667, 0.8333, 0.5475], ["N", 0.5, 0.0, 0.5475], ["N", 0.6667, 0.3333, 0.5475], ["N", 0.8333, 0.6667, 0.5475], ["N", 0.8333, 0.1667, 0.5475], ["Ga", 0.0, 0.5, 0.5043], ["Ga", 0.1667, 0.8333, 0.5043], ["Ga", 0.0, 0.0, 0.5043], ["Ga", 0.1667, 0.3333, 0.5043], ["Ga", 0.3333, 0.6667, 0.5043], ["Ga", 0.3333, 0.1667, 0.5043], ["Ga", 0.5, 0.5, 0.5043], ["Ga", 0.6667, 0.8333, 0.5043], ["Ga", 0.5, 0.0, 0.5043], ["Ga", 0.6667, 0.3333, 0.5043], ["Ga", 0.8333, 0.6667, 0.5043], ["Ga", 0.8333, 0.1667, 0.5043], ["N", 0.1667, 0.6667, 0.4902], ["N", 0.3333, 1.0, 0.4902], ["N", 0.1667, 0.1667, 0.4902], ["N", 0.3333, 0.5, 0.4902], ["N", 0.5, 0.8333, 0.4902], ["N", 0.5, 0.3333, 0.4902], ["N", 0.6667, 0.6667, 0.4902], ["N", 0.8333, 1.0, 0.4902], ["N", 0.6667, 0.1667, 0.4902], ["N", 0.8333, 0.5, 0.4902], ["N", 0.0, 0.8333, 0.4902], ["N", 1.0, 0.3333, 0.4902], ["Ga", 0.1667, 0.6667, 0.447], ["Ga", 0.3333, 1.0, 0.447], ["Ga", 0.1667, 0.1667, 0.447], ["Ga", 0.3333, 0.5, 0.447], ["Ga", 0.5, 0.8333, 0.447], ["Ga", 0.5, 0.3333, 0.447], ["Ga", 0.6667, 0.6667, 0.447], ["Ga", 0.8333, 1.0, 0.447], ["Ga", 0.6667, 0.1667, 0.447], ["Ga", 0.8333, 0.5, 0.447], ["Ga", 0.0, 0.8333, 0.447], ["Ga", 1.0, 0.3333, 0.447], ["N", 0.0, 0.5, 0.4329], ["N", 0.1667, 0.8333, 0.4329], ["N", 0.0, 0.0, 0.4329], ["N", 0.1667, 0.3333, 0.4329], ["N", 0.3333, 0.6667, 0.4329], ["N", 0.3333, 0.1667, 0.4329], ["N", 0.5, 0.5, 0.4329], ["N", 0.6667, 0.8333, 0.4329], ["N", 0.5, 0.0, 0.4329], ["N", 0.6667, 0.3333, 0.4329], ["N", 0.8333, 0.6667, 0.4329], ["N", 0.8333, 0.1667, 0.4329], ["Ga", 0.0, 0.5, 0.3897], ["Ga", 0.1667, 0.8333, 0.3897], ["Ga", 0.0, 0.0, 0.3897], ["Ga", 0.1667, 0.3333, 0.3897], ["Ga", 0.3333, 0.6667, 0.3897], ["Ga", 0.3333, 0.1667, 0.3897], ["Ga", 0.5, 0.5, 0.3897], ["Ga", 0.6667, 0.8333, 0.3897], ["Ga", 0.5, 0.0, 0.3897], ["Ga", 0.6667, 0.3333, 0.3897], ["Ga", 0.8333, 0.6667, 0.3897], ["Ga", 0.8333, 0.1667, 0.3897], ["N", 0.1667, 0.6667, 0.3756], ["N", 0.3333, 1.0, 0.3756], ["N", 0.1667, 0.1667, 0.3756], ["N", 0.3333, 0.5, 0.3756], ["N", 0.5, 0.8333, 0.3756], ["N", 0.5, 0.3333, 0.3756], ["N", 0.6667, 0.6667, 0.3756], ["N", 0.8333, 1.0, 0.3756], ["N", 0.6667, 0.1667, 0.3756], ["N", 0.8333, 0.5, 0.3756], ["N", 0.0, 0.8333, 0.3756], ["N", 1.0, 0.3333, 0.3756], ["H", 0.3333, 1.0, 0.3531], ["H", 0.1667, 0.1667, 0.3531], ["H", 0.3333, 0.5, 0.3531], ["H", 0.5, 0.8333, 0.3531], ["H", 0.6667, 0.6667, 0.3531], ["H", 0.6667, 0.1667, 0.3531], ["H", 0.8333, 0.5, 0.3531], ["H", 0.0, 0.8333, 0.3531], ["H", 1.0, 0.3333, 0.3531], ["Ga", 0.0064, 0.5054, 0.9999], ["Ga", 0.177, 0.8356, 0.9988], ["Ga", 0.9987, 0.9971, 0.0], ["Ga", 0.1681, 0.3358, 0.0007], ["Ga", 0.3424, 0.6772, 0.9973], ["Ga", 0.3355, 0.169, 0.0067], ["Ga", 0.5067, 0.51, 0.9996], ["Ga", 0.672, 0.839, 0.0028], ["Ga", 0.5072, 0.0078, 0.0012], ["Ga", 0.6762, 0.3356, 0.9964], ["Ga", 0.84, 0.6697, 0.0014], ["Ga", 0.8365, 0.1692, 0.9995], ["N", 0.1747, 0.6683, 0.0142], ["N", 0.338, 0.0042, 0.0149], ["N", 0.1672, 0.1654, 0.0147], ["N", 0.3371, 0.5052, 0.0127], ["N", 0.5045, 0.8395, 0.015], ["N", 0.5065, 0.3382, 0.0112], ["N", 0.6731, 0.6706, 0.0154], ["N", 0.8382, 0.0053, 0.0153], ["N", 0.6729, 0.174, 0.0142], ["N", 0.8354, 0.5003, 0.0138], ["N", 0.0092, 0.8362, 0.0139], ["N", 0.0015, 0.3371, 0.0141], ["Ga", 0.1681, 0.6665, 0.0569], ["Ga", 0.3334, 0.9984, 0.0581], ["Ga", 0.1651, 0.1662, 0.0581], ["Ga", 0.3338, 0.5017, 0.0564], ["Ga", 0.4997, 0.8333, 0.0575], ["Ga", 0.5034, 0.3359, 0.0571], ["Ga", 0.6679, 0.6673, 0.0578], ["Ga", 0.8339, 0.0011, 0.0577], ["Ga", 0.6681, 0.1682, 0.057], ["Ga", 0.8337, 0.4995, 0.0569], ["Ga", 0.0017, 0.8338, 0.057], ["Ga", 0.9995, 0.3339, 0.057], ["N", 0.0, 0.5, 0.0714], ["N", 0.1667, 0.8333, 0.0714], ["N", 0.0, 0.0, 0.0714], ["N", 0.1667, 0.3333, 0.0714], ["N", 0.3333, 0.6667, 0.0714], ["N", 0.3333, 0.1667, 0.0714], ["N", 0.5, 0.5, 0.0714], ["N", 0.6667, 0.8333, 0.0714], ["N", 0.5, 0.0, 0.0714], ["N", 0.6667, 0.3333, 0.0714], ["N", 0.8333, 0.6667, 0.0714], ["N", 0.8333, 0.1667, 0.0714], ["Ga", 0.0, 0.5, 0.1146], ["Ga", 0.1667, 0.8333, 0.1146], ["Ga", 0.0, 0.0, 0.1146], ["Ga", 0.1667, 0.3333, 0.1146], ["Ga", 0.3333, 0.6667, 0.1146], ["Ga", 0.3333, 0.1667, 0.1146], ["Ga", 0.5, 0.5, 0.1146], ["Ga", 0.6667, 0.8333, 0.1146], ["Ga", 0.5, 0.0, 0.1146], ["Ga", 0.6667, 0.3333, 0.1146], ["Ga", 0.8333, 0.6667, 0.1146], ["Ga", 0.8333, 0.1667, 0.1146], ["N", 0.1667, 0.6667, 0.1287], ["N", 0.3333, 1.0, 0.1287], ["N", 0.1667, 0.1667, 0.1287], ["N", 0.3333, 0.5, 0.1287], ["N", 0.5, 0.8333, 0.1287], ["N", 0.5, 0.3333, 0.1287], ["N", 0.6667, 0.6667, 0.1287], ["N", 0.8333, 1.0, 0.1287], ["N", 0.6667, 0.1667, 0.1287], ["N", 0.8333, 0.5, 0.1287], ["N", 0.0, 0.8333, 0.1287], ["N", 1.0, 0.3333, 0.1287], ["Ga", 0.1667, 0.6667, 0.1719], ["Ga", 0.3333, 1.0, 0.1719], ["Ga", 0.1667, 0.1667, 0.1719], ["Ga", 0.3333, 0.5, 0.1719], ["Ga", 0.5, 0.8333, 0.1719], ["Ga", 0.5, 0.3333, 0.1719], ["Ga", 0.6667, 0.6667, 0.1719], ["Ga", 0.8333, 1.0, 0.1719], ["Ga", 0.6667, 0.1667, 0.1719], ["Ga", 0.8333, 0.5, 0.1719], ["Ga", 0.0, 0.8333, 0.1719], ["Ga", 1.0, 0.3333, 0.1719], ["N", 0.0, 0.5, 0.186], ["N", 0.1667, 0.8333, 0.186], ["N", 0.0, 0.0, 0.186], ["N", 0.1667, 0.3333, 0.186], ["N", 0.3333, 0.6667, 0.186], ["N", 0.3333, 0.1667, 0.186], ["N", 0.5, 0.5, 0.186], ["N", 0.6667, 0.8333, 0.186], ["N", 0.5, 0.0, 0.186], ["N", 0.6667, 0.3333, 0.186], ["N", 0.8333, 0.6667, 0.186], ["N", 0.8333, 0.1667, 0.186], ["Ga", 0.0, 0.5, 0.2291], ["Ga", 0.1667, 0.8333, 0.2291], ["Ga", 0.0, 0.0, 0.2291], ["Ga", 0.1667, 0.3333, 0.2291], ["Ga", 0.3333, 0.6667, 0.2291], ["Ga", 0.3333, 0.1667, 0.2291], ["Ga", 0.5, 0.5, 0.2291], ["Ga", 0.6667, 0.8333, 0.2291], ["Ga", 0.5, 0.0, 0.2291], ["Ga", 0.6667, 0.3333, 0.2291], ["Ga", 0.8333, 0.6667, 0.2291], ["Ga", 0.8333, 0.1667, 0.2291], ["N", 0.1667, 0.6667, 0.2433], ["N", 0.3333, 1.0, 0.2433], ["N", 0.1667, 0.1667, 0.2433], ["N", 0.3333, 0.5, 0.2433], ["N", 0.5, 0.8333, 0.2433], ["N", 0.5, 0.3333, 0.2433], ["N", 0.6667, 0.6667, 0.2433], ["N", 0.8333, 1.0, 0.2433], ["N", 0.6667, 0.1667, 0.2433], ["N", 0.8333, 0.5, 0.2433], ["N", 0.0, 0.8333, 0.2433], ["N", 1.0, 0.3333, 0.2433], ["H", 0.3333, 1.0, 0.2658], ["H", 0.1667, 0.1667, 0.2658], ["H", 0.3333, 0.5, 0.2658], ["H", 0.5, 0.8333, 0.2658], ["H", 0.6667, 0.6667, 0.2658], ["H", 0.6667, 0.1667, 0.2658], ["H", 0.8333, 0.5, 0.2658], ["H", 0.0, 0.8333, 0.2658], ["H", 1.0, 0.3333, 0.2658], ["O", 0.651, 0.5289, 0.7105], ["O", 0.8447, 0.4085, 0.7092], ["O", 0.0882, 0.266, 0.747], ["O", 0.5296, 0.553, 0.9598], ["Be", 0.5671, 0.8423, 0.8931], ["O", 0.7986, 0.5295, 0.8306], ["O", 0.7003, 0.931, 0.8709], ["O", 0.0513, 0.5672, 0.8162], ["O", 0.8074, 0.7565, 0.7313], ["O", 0.365, 0.4935, 0.8697], ["O", 0.8473, 0.1605, 0.904], ["Hf", 0.7777, 0.6806, 0.8085], ["Be", 0.0581, 0.9969, 0.8975], ["O", 0.8477, 0.673, 0.9605], ["Be", 0.699, 0.6055, 0.7409], ["O", 0.5052, 0.6683, 0.7012], ["Be", 0.1109, 0.6959, 0.9461], ["Hf", 0.6062, 0.8439, 0.8331], ["O", 0.4084, 0.6148, 0.7608], ["Be", 0.8465, 0.0357, 0.8822], ["O", 0.4133, 0.4219, 0.7988], ["Be", 0.4049, 0.0997, 0.6752], ["O", 0.0968, 0.9665, 0.868], ["O", 0.2179, 0.9482, 0.753], ["Be", 0.445, 0.8757, 0.9455], ["O", 0.407, 0.7149, 0.8127], ["O", 0.5926, 0.7213, 0.9124], ["O", 0.6444, 0.5802, 0.7725], ["O", 0.0225, 0.7019, 0.8599], ["O", 0.2549, 0.1064, 0.8029], ["O", 0.7957, 0.9445, 0.697], ["O", 0.4854, 0.4963, 0.6585], ["O", 0.1149, 0.3143, 0.6588], ["O", 0.2598, 0.2231, 0.8524], ["O", 0.1355, 0.2895, 0.9626], ["O", 0.9554, 0.9745, 0.9601], ["O", 0.4523, 0.3993, 0.9129], ["Be", 0.5646, 0.4851, 0.9347], ["Hf", 0.2713, 0.2969, 0.8936], ["Hf", 0.8514, 0.514, 0.9313], ["O", 0.6552, 0.6779, 0.8431], ["Hf", 0.9662, 0.1263, 0.6799], ["O", 0.0664, 0.5078, 0.7666], ["O", 0.2628, 0.979, 0.6919], ["Be", 0.9553, 0.5902, 0.8367], ["O", 0.139, 0.5665, 0.8785], ["O", 0.6297, 0.0144, 0.8141], ["O", 0.5669, 0.2298, 0.8221], ["Hf", 0.0757, 0.0771, 0.832], ["Hf", 0.6862, 0.3254, 0.8565], ["O", 0.9578, 0.8567, 0.8238], ["O", 0.4011, 0.721, 0.9575], ["O", 0.8702, 0.4277, 0.893], ["O", 0.8622, 0.1851, 0.7106], ["Hf", 0.6329, 0.0823, 0.7758], ["Hf", 0.9966, 0.1566, 0.9365], ["Be", 0.0662, 0.6509, 0.8867], ["Be", 0.7403, 0.022, 0.7211], ["Be", 0.311, 0.0573, 0.7771], ["Be", 0.8066, 0.9263, 0.7711], ["Hf", 0.9158, 0.5745, 0.6797], ["O", 0.454, 0.7595, 0.8674], ["O", 0.5167, 0.0726, 0.6586], ["O", 0.2203, 0.8261, 0.9607], ["Be", 0.4214, 0.7424, 0.7791], ["O", 0.5389, 0.9297, 0.9165], ["O", 0.0379, 0.0126, 0.6577], ["O", 0.829, 0.1588, 0.9587], ["Be", 0.0297, 0.6042, 0.7845], ["O", 0.1407, 0.4736, 0.7066], ["O", 0.1288, 0.1351, 0.7044], ["O", 0.3343, 0.186, 0.6607], ["O", 0.1574, 0.1212, 0.9162], ["Be", 0.1444, 0.4691, 0.6702], ["Be", 0.4816, 0.5351, 0.7763], ["Be", 0.1943, 0.2668, 0.7242], ["O", 0.7382, 0.996, 0.7549], ["O", 0.1273, 0.3951, 0.8389], ["Hf", 0.9894, 0.34, 0.8762], ["O", 0.9726, 0.1322, 0.8605], ["Hf", 0.7961, 0.796, 0.9365], ["O", 0.0273, 0.7254, 0.7108], ["O", 0.9505, 0.6862, 0.7771], ["O", 0.6046, 0.0474, 0.7166], ["O", 0.608, 0.7668, 0.6547], ["Hf", 0.3314, 0.6233, 0.7213], ["O", 0.5018, 0.2029, 0.7025], ["O", 0.467, 0.1145, 0.7655], ["O", 0.7009, 0.3392, 0.9544], ["O", 0.8299, 0.2657, 0.7723], ["O", 0.5487, 0.3982, 0.8589], ["O", 0.67, 0.8248, 0.9621], ["Hf", 0.9863, 0.3518, 0.8058], ["Hf", 0.2847, 0.5972, 0.8487], ["Hf", 0.398, 0.9782, 0.7289], ["O", 0.0112, 0.5413, 0.9597], ["Hf", 0.9712, 0.3636, 0.7351], ["O", 0.5138, 0.0246, 0.9612], ["Be", 0.0301, 0.1417, 0.7688], ["O", 0.2949, 0.7789, 0.7105], ["O", 0.0354, 0.6887, 0.9169], ["Be", 0.5245, 0.6944, 0.9477], ["Hf", 0.712, 0.7389, 0.6898], ["O", 0.8998, 0.9472, 0.9055], ["O", 0.7066, 0.3738, 0.6602], ["O", 0.1193, 0.3317, 0.9061], ["O", 0.0114, 0.4857, 0.6579], ["Be", 0.1841, 0.0711, 0.6794], ["Be", 0.1777, 0.8094, 0.6905], ["Hf", 0.0088, 0.8323, 0.7465], ["Hf", 0.6989, 0.2116, 0.6861], ["O", 0.8118, 0.1572, 0.657], ["Be", 0.4613, 0.6319, 0.6665], ["O", 0.0173, 0.1803, 0.8009], ["O", 0.6149, 0.2063, 0.8925], ["Hf", 0.6645, 0.1333, 0.9276], ["O", 0.8544, 0.3056, 0.8396], ["O", 0.4476, 0.8731, 0.7613], ["O", 0.7292, 0.8352, 0.7981], ["O", 0.3064, 0.603, 0.6596], ["O", 0.3436, 0.384, 0.7179], ["O", 0.1081, 0.7541, 0.6591], ["Be", 0.0214, 0.8308, 0.8522], ["O", 0.7093, 0.5738, 0.9144], ["Hf", 0.566, 0.5694, 0.8801], ["Hf", 0.4783, 0.3729, 0.6925], ["Hf", 0.4177, 0.2826, 0.8227], ["O", 0.9689, 0.9814, 0.7638], ["O", 0.8182, 0.6757, 0.6608]]}, "structure_after_r2scan": {"lattice_angstrom": [[9.567, 5.524, 0.0], [-9.567, 5.524, 0.0], [0.0, 0.0, 45.336]], "sites_fractional": [["Ga", 0.9989, 0.4958, 0.6176], ["Ga", 0.1533, 0.8193, 0.6204], ["Ga", 0.0008, 0.9968, 0.6176], ["Ga", 0.158, 0.3284, 0.6197], ["Ga", 0.3242, 0.6585, 0.6193], ["Ga", 0.3286, 0.1672, 0.6193], ["Ga", 0.4942, 0.4959, 0.6183], ["Ga", 0.6549, 0.8264, 0.618], ["Ga", 0.4956, 0.0052, 0.6201], ["Ga", 0.6678, 0.3362, 0.6201], ["Ga", 0.8255, 0.6693, 0.6189], ["Ga", 0.8256, 0.1641, 0.6171], ["N", 0.1637, 0.6621, 0.6038], ["N", 0.3214, 0.9941, 0.6068], ["N", 0.1644, 0.167, 0.6044], ["N", 0.3269, 0.4931, 0.6043], ["N", 0.4902, 0.8339, 0.6058], ["N", 0.4987, 0.3306, 0.6055], ["N", 0.6596, 0.6621, 0.6036], ["N", 0.8282, 0.9943, 0.6057], ["N", 0.662, 0.1685, 0.604], ["N", 0.8333, 0.504, 0.6056], ["N", 0.9943, 0.8293, 0.6043], ["N", 0.9937, 0.3283, 0.6035], ["Ga", 0.1669, 0.6665, 0.5615], ["Ga", 0.3313, 0.9987, 0.5628], ["Ga", 0.167, 0.1677, 0.5616], ["Ga", 0.3323, 0.4989, 0.5617], ["Ga", 0.4979, 0.8336, 0.5623], ["Ga", 0.5002, 0.3331, 0.5621], ["Ga", 0.6661, 0.6658, 0.5612], ["Ga", 0.8327, 0.999, 0.5619], ["Ga", 0.6658, 0.1672, 0.5615], ["Ga", 0.8334, 0.5008, 0.5621], ["Ga", 0.9995, 0.8325, 0.5616], ["Ga", 0.9999, 0.333, 0.5612], ["N", 0.0, 0.5, 0.5475], ["N", 0.1667, 0.8333, 0.5475], ["N", 0.0, 0.0, 0.5475], ["N", 0.1667, 0.3333, 0.5475], ["N", 0.3333, 0.6667, 0.5475], ["N", 0.3333, 0.1667, 0.5475], ["N", 0.5, 0.5, 0.5475], ["N", 0.6667, 0.8333, 0.5475], ["N", 0.5, 0.0, 0.5475], ["N", 0.6667, 0.3333, 0.5475], ["N", 0.8333, 0.6667, 0.5475], ["N", 0.8333, 0.1667, 0.5475], ["Ga", 0.0, 0.5, 0.5043], ["Ga", 0.1667, 0.8333, 0.5043], ["Ga", 0.0, 0.0, 0.5043], ["Ga", 0.1667, 0.3333, 0.5043], ["Ga", 0.3333, 0.6667, 0.5043], ["Ga", 0.3333, 0.1667, 0.5043], ["Ga", 0.5, 0.5, 0.5043], ["Ga", 0.6667, 0.8333, 0.5043], ["Ga", 0.5, 0.0, 0.5043], ["Ga", 0.6667, 0.3333, 0.5043], ["Ga", 0.8333, 0.6667, 0.5043], ["Ga", 0.8333, 0.1667, 0.5043], ["N", 0.1667, 0.6667, 0.4902], ["N", 0.3333, 1.0, 0.4902], ["N", 0.1667, 0.1667, 0.4902], ["N", 0.3333, 0.5, 0.4902], ["N", 0.5, 0.8333, 0.4902], ["N", 0.5, 0.3333, 0.4902], ["N", 0.6667, 0.6667, 0.4902], ["N", 0.8333, 1.0, 0.4902], ["N", 0.6667, 0.1667, 0.4902], ["N", 0.8333, 0.5, 0.4902], ["N", 0.0, 0.8333, 0.4902], ["N", 1.0, 0.3333, 0.4902], ["Ga", 0.1667, 0.6667, 0.447], ["Ga", 0.3333, 1.0, 0.447], ["Ga", 0.1667, 0.1667, 0.447], ["Ga", 0.3333, 0.5, 0.447], ["Ga", 0.5, 0.8333, 0.447], ["Ga", 0.5, 0.3333, 0.447], ["Ga", 0.6667, 0.6667, 0.447], ["Ga", 0.8333, 1.0, 0.447], ["Ga", 0.6667, 0.1667, 0.447], ["Ga", 0.8333, 0.5, 0.447], ["Ga", 0.0, 0.8333, 0.447], ["Ga", 1.0, 0.3333, 0.447], ["N", 0.0, 0.5, 0.4329], ["N", 0.1667, 0.8333, 0.4329], ["N", 0.0, 0.0, 0.4329], ["N", 0.1667, 0.3333, 0.4329], ["N", 0.3333, 0.6667, 0.4329], ["N", 0.3333, 0.1667, 0.4329], ["N", 0.5, 0.5, 0.4329], ["N", 0.6667, 0.8333, 0.4329], ["N", 0.5, 0.0, 0.4329], ["N", 0.6667, 0.3333, 0.4329], ["N", 0.8333, 0.6667, 0.4329], ["N", 0.8333, 0.1667, 0.4329], ["Ga", 0.0, 0.5, 0.3897], ["Ga", 0.1667, 0.8333, 0.3897], ["Ga", 0.0, 0.0, 0.3897], ["Ga", 0.1667, 0.3333, 0.3897], ["Ga", 0.3333, 0.6667, 0.3897], ["Ga", 0.3333, 0.1667, 0.3897], ["Ga", 0.5, 0.5, 0.3897], ["Ga", 0.6667, 0.8333, 0.3897], ["Ga", 0.5, 0.0, 0.3897], ["Ga", 0.6667, 0.3333, 0.3897], ["Ga", 0.8333, 0.6667, 0.3897], ["Ga", 0.8333, 0.1667, 0.3897], ["N", 0.1667, 0.6667, 0.3756], ["N", 0.3333, 1.0, 0.3756], ["N", 0.1667, 0.1667, 0.3756], ["N", 0.3333, 0.5, 0.3756], ["N", 0.5, 0.8333, 0.3756], ["N", 0.5, 0.3333, 0.3756], ["N", 0.6667, 0.6667, 0.3756], ["N", 0.8333, 1.0, 0.3756], ["N", 0.6667, 0.1667, 0.3756], ["N", 0.8333, 0.5, 0.3756], ["N", 0.0, 0.8333, 0.3756], ["N", 1.0, 0.3333, 0.3756], ["H", 0.3333, 1.0, 0.3531], ["H", 0.1667, 0.1667, 0.3531], ["H", 0.3333, 0.5, 0.3531], ["H", 0.5, 0.8333, 0.3531], ["H", 0.6667, 0.6667, 0.3531], ["H", 0.6667, 0.1667, 0.3531], ["H", 0.8333, 0.5, 0.3531], ["H", 0.0, 0.8333, 0.3531], ["H", 1.0, 0.3333, 0.3531], ["Ga", 0.0073, 0.5055, 0.9998], ["Ga", 0.175, 0.8347, 0.9993], ["Ga", 0.9991, 0.9964, 0.9999], ["Ga", 0.1683, 0.3347, 0.0007], ["Ga", 0.3437, 0.6768, 0.9969], ["Ga", 0.3361, 0.1684, 0.0066], ["Ga", 0.5069, 0.5084, 0.9993], ["Ga", 0.6728, 0.8378, 0.0022], ["Ga", 0.5074, 0.0066, 0.0005], ["Ga", 0.6774, 0.3346, 0.9964], ["Ga", 0.8398, 0.6685, 0.0012], ["Ga", 0.8374, 0.1685, 0.999], ["N", 0.176, 0.668, 0.0143], ["N", 0.3393, 0.0037, 0.0147], ["N", 0.1677, 0.1646, 0.0147], ["N", 0.3378, 0.5046, 0.0126], ["N", 0.5057, 0.839, 0.0147], ["N", 0.5076, 0.3376, 0.0113], ["N", 0.673, 0.6693, 0.0153], ["N", 0.8383, 0.0046, 0.015], ["N", 0.6733, 0.1725, 0.0139], ["N", 0.8362, 0.4997, 0.0138], ["N", 0.0077, 0.8353, 0.0142], ["N", 0.0019, 0.3365, 0.014], ["Ga", 0.1683, 0.6663, 0.0568], ["Ga", 0.3337, 0.9984, 0.0579], ["Ga", 0.1649, 0.1659, 0.058], ["Ga", 0.3338, 0.5018, 0.0563], ["Ga", 0.4999, 0.8334, 0.0572], ["Ga", 0.5036, 0.3361, 0.057], ["Ga", 0.6679, 0.6673, 0.0576], ["Ga", 0.8338, 0.0011, 0.0575], ["Ga", 0.6681, 0.1679, 0.0568], ["Ga", 0.8337, 0.4996, 0.0568], ["Ga", 0.0012, 0.8337, 0.057], ["Ga", 0.9994, 0.3338, 0.0568], ["N", 0.0, 0.5, 0.0714], ["N", 0.1667, 0.8333, 0.0714], ["N", 0.0, 0.0, 0.0714], ["N", 0.1667, 0.3333, 0.0714], ["N", 0.3333, 0.6667, 0.0714], ["N", 0.3333, 0.1667, 0.0714], ["N", 0.5, 0.5, 0.0714], ["N", 0.6667, 0.8333, 0.0714], ["N", 0.5, 0.0, 0.0714], ["N", 0.6667, 0.3333, 0.0714], ["N", 0.8333, 0.6667, 0.0714], ["N", 0.8333, 0.1667, 0.0714], ["Ga", 0.0, 0.5, 0.1146], ["Ga", 0.1667, 0.8333, 0.1146], ["Ga", 0.0, 0.0, 0.1146], ["Ga", 0.1667, 0.3333, 0.1146], ["Ga", 0.3333, 0.6667, 0.1146], ["Ga", 0.3333, 0.1667, 0.1146], ["Ga", 0.5, 0.5, 0.1146], ["Ga", 0.6667, 0.8333, 0.1146], ["Ga", 0.5, 0.0, 0.1146], ["Ga", 0.6667, 0.3333, 0.1146], ["Ga", 0.8333, 0.6667, 0.1146], ["Ga", 0.8333, 0.1667, 0.1146], ["N", 0.1667, 0.6667, 0.1287], ["N", 0.3333, 1.0, 0.1287], ["N", 0.1667, 0.1667, 0.1287], ["N", 0.3333, 0.5, 0.1287], ["N", 0.5, 0.8333, 0.1287], ["N", 0.5, 0.3333, 0.1287], ["N", 0.6667, 0.6667, 0.1287], ["N", 0.8333, 1.0, 0.1287], ["N", 0.6667, 0.1667, 0.1287], ["N", 0.8333, 0.5, 0.1287], ["N", 0.0, 0.8333, 0.1287], ["N", 1.0, 0.3333, 0.1287], ["Ga", 0.1667, 0.6667, 0.1719], ["Ga", 0.3333, 1.0, 0.1719], ["Ga", 0.1667, 0.1667, 0.1719], ["Ga", 0.3333, 0.5, 0.1719], ["Ga", 0.5, 0.8333, 0.1719], ["Ga", 0.5, 0.3333, 0.1719], ["Ga", 0.6667, 0.6667, 0.1719], ["Ga", 0.8333, 1.0, 0.1719], ["Ga", 0.6667, 0.1667, 0.1719], ["Ga", 0.8333, 0.5, 0.1719], ["Ga", 0.0, 0.8333, 0.1719], ["Ga", 1.0, 0.3333, 0.1719], ["N", 0.0, 0.5, 0.186], ["N", 0.1667, 0.8333, 0.186], ["N", 0.0, 0.0, 0.186], ["N", 0.1667, 0.3333, 0.186], ["N", 0.3333, 0.6667, 0.186], ["N", 0.3333, 0.1667, 0.186], ["N", 0.5, 0.5, 0.186], ["N", 0.6667, 0.8333, 0.186], ["N", 0.5, 0.0, 0.186], ["N", 0.6667, 0.3333, 0.186], ["N", 0.8333, 0.6667, 0.186], ["N", 0.8333, 0.1667, 0.186], ["Ga", 0.0, 0.5, 0.2291], ["Ga", 0.1667, 0.8333, 0.2291], ["Ga", 0.0, 0.0, 0.2291], ["Ga", 0.1667, 0.3333, 0.2291], ["Ga", 0.3333, 0.6667, 0.2291], ["Ga", 0.3333, 0.1667, 0.2291], ["Ga", 0.5, 0.5, 0.2291], ["Ga", 0.6667, 0.8333, 0.2291], ["Ga", 0.5, 0.0, 0.2291], ["Ga", 0.6667, 0.3333, 0.2291], ["Ga", 0.8333, 0.6667, 0.2291], ["Ga", 0.8333, 0.1667, 0.2291], ["N", 0.1667, 0.6667, 0.2433], ["N", 0.3333, 1.0, 0.2433], ["N", 0.1667, 0.1667, 0.2433], ["N", 0.3333, 0.5, 0.2433], ["N", 0.5, 0.8333, 0.2433], ["N", 0.5, 0.3333, 0.2433], ["N", 0.6667, 0.6667, 0.2433], ["N", 0.8333, 1.0, 0.2433], ["N", 0.6667, 0.1667, 0.2433], ["N", 0.8333, 0.5, 0.2433], ["N", 0.0, 0.8333, 0.2433], ["N", 1.0, 0.3333, 0.2433], ["H", 0.3333, 1.0, 0.2658], ["H", 0.1667, 0.1667, 0.2658], ["H", 0.3333, 0.5, 0.2658], ["H", 0.5, 0.8333, 0.2658], ["H", 0.6667, 0.6667, 0.2658], ["H", 0.6667, 0.1667, 0.2658], ["H", 0.8333, 0.5, 0.2658], ["H", 0.0, 0.8333, 0.2658], ["H", 1.0, 0.3333, 0.2658], ["O", 0.6491, 0.5272, 0.7103], ["O", 0.8415, 0.4076, 0.7096], ["O", 0.0852, 0.2644, 0.7476], ["O", 0.5274, 0.5443, 0.9592], ["Be", 0.5784, 0.8362, 0.8922], ["O", 0.8078, 0.5284, 0.831], ["O", 0.7098, 0.9215, 0.8698], ["O", 0.0629, 0.5717, 0.8151], ["O", 0.7977, 0.752, 0.7333], ["O", 0.3725, 0.4905, 0.8703], ["O", 0.853, 0.1546, 0.9033], ["Hf", 0.7815, 0.6746, 0.8073], ["Be", 0.064, 0.992, 0.8971], ["O", 0.8474, 0.6678, 0.9605], ["Be", 0.6954, 0.5978, 0.741], ["O", 0.4924, 0.662, 0.7025], ["Be", 0.1065, 0.6947, 0.9463], ["Hf", 0.608, 0.8343, 0.8323], ["O", 0.4074, 0.5883, 0.7618], ["Be", 0.8541, 0.0295, 0.8814], ["O", 0.412, 0.396, 0.7978], ["Be", 0.3989, 0.0957, 0.6755], ["O", 0.1052, 0.9633, 0.8678], ["O", 0.2131, 0.9421, 0.7521], ["Be", 0.4648, 0.8738, 0.9448], ["O", 0.4061, 0.7049, 0.813], ["O", 0.5964, 0.7123, 0.9118], ["O", 0.6448, 0.5625, 0.7729], ["O", 0.0296, 0.7, 0.8597], ["O", 0.2593, 0.0861, 0.804], ["O", 0.7889, 0.94, 0.6996], ["O", 0.4808, 0.4955, 0.6594], ["O", 0.1085, 0.3102, 0.6598], ["O", 0.2684, 0.219, 0.8513], ["O", 0.1362, 0.2853, 0.9628], ["O", 0.9563, 0.9712, 0.9601], ["O", 0.4548, 0.3862, 0.9122], ["Be", 0.5643, 0.4776, 0.934], ["Hf", 0.2743, 0.29, 0.8922], ["Hf", 0.8524, 0.5076, 0.9306], ["O", 0.6554, 0.6658, 0.8421], ["Hf", 0.957, 0.1198, 0.6811], ["O", 0.0844, 0.5185, 0.7649], ["O", 0.2552, 0.9773, 0.6915], ["Be", 0.9655, 0.5913, 0.8358], ["O", 0.1417, 0.5621, 0.8793], ["O", 0.6331, 0.0084, 0.8162], ["O", 0.593, 0.231, 0.8175], ["Hf", 0.0824, 0.0719, 0.8313], ["Hf", 0.7021, 0.3243, 0.8552], ["O", 0.9585, 0.8528, 0.8242], ["O", 0.406, 0.7189, 0.9571], ["O", 0.8712, 0.4195, 0.8925], ["O", 0.855, 0.1833, 0.7122], ["Hf", 0.6506, 0.1173, 0.7828], ["Hf", 0.0025, 0.1543, 0.9358], ["Be", 0.0701, 0.6482, 0.8866], ["Be", 0.7321, 0.021, 0.7234], ["Be", 0.3066, 0.0344, 0.7773], ["Be", 0.7978, 0.9246, 0.7707], ["Hf", 0.907, 0.5708, 0.6794], ["O", 0.4599, 0.7583, 0.8678], ["O", 0.5099, 0.0695, 0.6585], ["O", 0.2095, 0.8255, 0.9612], ["Be", 0.4046, 0.7081, 0.779], ["O", 0.5564, 0.9266, 0.9162], ["O", 0.0295, 0.01, 0.6581], ["O", 0.8329, 0.1575, 0.9583], ["Be", 0.0423, 0.6103, 0.7833], ["O", 0.1427, 0.4752, 0.707], ["O", 0.1179, 0.1254, 0.7055], ["O", 0.3303, 0.1846, 0.6611], ["O", 0.1611, 0.1171, 0.9161], ["Be", 0.1431, 0.4689, 0.6706], ["Be", 0.4802, 0.5115, 0.7754], ["Be", 0.1908, 0.2565, 0.7254], ["O", 0.7281, 0.0054, 0.7584], ["O", 0.1395, 0.3951, 0.8394], ["Hf", 0.9969, 0.3353, 0.8756], ["O", 0.9837, 0.1305, 0.8609], ["Hf", 0.7996, 0.7915, 0.9359], ["O", 0.0189, 0.7235, 0.7102], ["O", 0.9558, 0.687, 0.7768], ["O", 0.5937, 0.0303, 0.7151], ["O", 0.6015, 0.7657, 0.6558], ["Hf", 0.327, 0.6337, 0.7246], ["O", 0.4987, 0.1952, 0.7031], ["O", 0.4613, 0.0763, 0.7678], ["O", 0.7027, 0.3366, 0.9546], ["O", 0.8452, 0.2857, 0.7743], ["O", 0.5548, 0.3844, 0.8576], ["O", 0.6719, 0.817, 0.9619], ["Hf", 0.011, 0.3616, 0.8044], ["Hf", 0.2912, 0.597, 0.8501], ["Hf", 0.3887, 0.9585, 0.7275], ["O", 0.0114, 0.5387, 0.9597], ["Hf", 0.9743, 0.3692, 0.7341], ["O", 0.5192, 0.019, 0.9604], ["Be", 0.0255, 0.1384, 0.7688], ["O", 0.2853, 0.776, 0.7046], ["O", 0.0334, 0.6843, 0.9166], ["Be", 0.5268, 0.6865, 0.947], ["Hf", 0.7004, 0.7336, 0.6908], ["O", 0.9056, 0.9405, 0.905], ["O", 0.6992, 0.369, 0.6609], ["O", 0.1257, 0.3283, 0.9059], ["O", 0.0071, 0.4841, 0.6584], ["Be", 0.1775, 0.0684, 0.6799], ["Be", 0.17, 0.808, 0.6886], ["Hf", 0.0035, 0.8308, 0.7454], ["Hf", 0.6907, 0.2033, 0.6866], ["O", 0.8049, 0.151, 0.6576], ["Be", 0.4513, 0.6275, 0.6675], ["O", 0.0261, 0.1799, 0.8013], ["O", 0.6234, 0.1974, 0.8901], ["Hf", 0.672, 0.1302, 0.9262], ["O", 0.8704, 0.3074, 0.838], ["O", 0.3852, 0.7985, 0.755], ["O", 0.726, 0.8245, 0.797], ["O", 0.3, 0.5978, 0.6585], ["O", 0.3446, 0.3578, 0.7199], ["O", 0.0955, 0.7523, 0.658], ["Be", 0.0269, 0.8282, 0.8519], ["O", 0.7104, 0.5645, 0.9141], ["Hf", 0.5719, 0.5575, 0.8789], ["Hf", 0.477, 0.3656, 0.6921], ["Hf", 0.4244, 0.2648, 0.8216], ["O", 0.9609, 0.9793, 0.7636], ["O", 0.8087, 0.6727, 0.661]]}, "definitions": "The barrier for holes is the channel's valence edge less the insulator's, and that for electrons is the insulator's conduction edge less the channel's. By our own rule, the glass's valence edge passes over one filled level for every 20 anions, which in oxides usually puts it 0.2 to 0.7 eV under the highest, and with nitrogen can put it further. Its conduction edge passes over up to as many empty levels that are spread over fewer than ten atoms.", "run_times": ["r²SCAN and HSE06 on the channel's crystal (4 atoms): 11 s on 16 vCPUs (Intel Xeon).", "melt, quench and vibrations of the glass with PET-MAD, 6 runs (115 atoms): 3,082 to 3,896 s each on 4 vCPUs (AMD EPYC).", "r²SCAN relaxation of the glass in the DFT code, 6 runs (115 atoms): 161 to 520 s each on 16 vCPUs (AMD EPYC, Intel Xeon).", "levels of the glass in the DFT code, once with HSE06 and twice with dielectric-dependent PBE0, 6 runs (115 atoms): 367 to 739 s each on 16 vCPUs (AMD EPYC, Intel Xeon).", "melt and quench of the insulator on the channel with PET-MAD, 10 runs (297 atoms): 761 to 1,941 s each on 16 vCPUs (AMD EPYC, Intel Xeon).", "r²SCAN relaxation of the stack in the DFT code, 10 runs (387 atoms): 468 to 1,566 s each on 16 vCPUs (AMD EPYC, Intel Xeon)."]}